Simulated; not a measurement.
{"formula": "MgNbRuRh", "space_group": "F-43m", "property": "plasma frequency and Fermi velocity", "method": {"name": "r²SCAN", "program": "The DFT code and BoltzTraP2 26.3.1", "known_error": "In our tests on 28 metals, its plasma frequencies missed the measured ones by 13% in the median and were mostly too high, most of all in the magnets Fe and FeSn, at 1.7 and 2.6 times the measured."}, "notes": ["BoltzTraP2 interpolated the bands from 1771 irreducible k-points. The sums over the Fermi surface are at 300 K, without spin–orbit coupling. The plasma frequency is Drude's, unscreened. All electrons are taken to have one mean free path λ, which isn't calculated. Correlations that make electrons heavier are left out."], "values": {"plasma_frequency_eV": 1.78, "rms_fermi_velocity_1e5_m_per_s": 4.1, "resistivity_times_mean_free_path_1e-16_ohm_m2": 68.2}, "structure": {"cell": {"a": 6.234}, "sites": [["Mg", "4a", 0, 0, 0], ["Nb", "4b", 0.5, 0.5, 0.5], ["Ru", "4c", 0.25, 0.25, 0.25], ["Rh", "4d", 0.75, 0.75, 0.75]], "relaxed_in": "r²SCAN", "starting_structure": "a calculated one from the Open Quantum Materials Database"}, "ground_state": {"method": "r²SCAN", "program": "dft", "energy_above_hull_meV_per_atom": 2, "magnetic_order": "none"}, "notes_on_the_results": {"notes": ["On their own k-mesh, these sums have 0.11 states per eV and atom at the Fermi level."]}, "run_times": {"this_property": ["r²SCAN single point with band energies, 8 runs (4 atoms, 9×9×9 k-mesh): from 7 s (bands at 56 k-points) to 16 s (bands at 752 k-points) on 4 vCPUs (AMD EPYC), summing to 1.7 min.", "r²SCAN single point with band energies (4 atoms, 9×9×9 k-mesh, bands at 1,771 k-points): 11 s on 16 vCPUs (AMD EPYC).", "BoltzTraP2, band interpolation and Boltzmann transport, 5 runs (4 atoms): from 6 s (6 bands, 56 irreducible k-points) to 56 s (5 bands, 1,771 irreducible k-points) on 4 vCPUs (AMD EPYC), summing to 90 s.", "Together these used 16 vCPU-minutes."]}}